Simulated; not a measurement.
{"formula": "Sr3MgRu2O9", "space_group": "P2_1/c", "property": "electric field gradients and quadrupole couplings", "method": {"name": "r²SCAN", "program": "dft", "known_error": "In our tests on 74 crystals, none a known magnet or with a U, 83 quadrupole couplings lay typically 10% from the measured ones, but small ones can be far off, and in four salts with nearly degenerate d orbitals Fe's Mössbauer splittings were mostly 1.6 to 3 times too large."}, "notes": ["The gradients are for atoms at rest. Vzz is the tensor's principal value of largest size. A coupling is the size of eQVzz/h, for the isotope's tabulated quadrupole moment Q (Stone, IAEA, INDC(NDS)-0833, 2021). A site's number counts its element's sites in the structure's order.", "The gradients are those of the magnetic state, whose order, uneven filling of the orbitals or slight distortion can give a site a gradient or an asymmetry that the structure's symmetry forbids. Where it makes a site's atoms differ, the largest is given. An NQR line leaves out the hyperfine field of that order, which would split it.", "The remaining notes are on the crystal's structure and ground state.", "r²SCAN can choose the wrong magnetic order, or give one to a crystal that really has none."], "caution": "Some of these results are doubtful; see the notes after them.", "structure": {"cell": {"a": 13.658, "b": 5.549, "c": 9.631, "beta": 90.33}, "sites": [["Sr", "4e", 0.0821, 0.0079, 0.666], ["Sr", "4e", 0.2496, 0.508, 0.5002], ["Sr", "4e", 0.4192, 0.0089, 0.3326], ["Mg", "2a", 0, 0, 0], ["Mg", "2b", 0.5, 0, 0], ["Ru", "4e", 0.1646, 0.4997, 0.8334], ["Ru", "4e", 0.3354, 0.5005, 0.1668], ["O", "4e", 0.0726, 0.0016, 0.1855], ["O", "4e", 0.0903, 0.7305, 0.9324], ["O", "4e", 0.0983, 0.245, 0.9241], ["O", "4e", 0.2373, 0.7358, 0.2377], ["O", "4e", 0.2464, 0.2368, 0.2289], ["O", "4e", 0.2659, 0.5023, 0.9834], ["O", "4e", 0.3992, 0.4979, 0.3419], ["O", "4e", 0.416, 0.744, 0.6046], ["O", "4e", 0.4244, 0.2303, 0.596]], "relaxed_in": "r²SCAN", "starting_structure": "a guess, made by putting other elements into another crystal's structure, and relaxing or resizing it with learned potentials"}, "values": {"sites": {"Sr1": {"Vzz_1e21_V_per_m2": -2.45, "asymmetry": 0.2, "isotope": "87Sr", "quadrupole_coupling_size_MHz": 18.0, "highest_NQR_line_MHz": 3.0}, "Sr2": {"Vzz_1e21_V_per_m2": -2.61, "asymmetry": 0.42, "isotope": "87Sr", "quadrupole_coupling_size_MHz": 19.2, "highest_NQR_line_MHz": 3.16}, "Sr3": {"Vzz_1e21_V_per_m2": -2.28, "asymmetry": 0.23, "isotope": "87Sr", "quadrupole_coupling_size_MHz": 16.8, "highest_NQR_line_MHz": 2.8}, "Mg1": {"Vzz_1e21_V_per_m2": 0.139, "asymmetry": 0.76, "Vzz_axis": "at 87° to its shortest bond (to O)", "isotope": "25Mg", "quadrupole_coupling_size_MHz": 0.67, "highest_NQR_line_MHz": 0.184}, "Mg2": {"Vzz_1e21_V_per_m2": -0.084, "asymmetry": 0.7, "Vzz_axis": "at 47° to its shortest bond (to O)", "isotope": "25Mg", "quadrupole_coupling_size_MHz": 0.403, "highest_NQR_line_MHz": 0.112}, "Ru1": {"Vzz_1e21_V_per_m2": 0.71, "asymmetry": 0.99, "isotope": "101Ru", "quadrupole_coupling_size_MHz": 7.93, "highest_NQR_line_MHz": 2.1}, "Ru2": {"Vzz_1e21_V_per_m2": -0.72, "asymmetry": 0.15, "isotope": "101Ru", "quadrupole_coupling_size_MHz": 7.98, "highest_NQR_line_MHz": 2.38}, "O1": {"Vzz_1e21_V_per_m2": 7.28, "asymmetry": 0.09, "isotope": "17O", "quadrupole_coupling_size_MHz": 4.51, "highest_NQR_line_MHz": 1.35}, "O2": {"Vzz_1e21_V_per_m2": 7.5, "asymmetry": 0.06, "isotope": "17O", "quadrupole_coupling_size_MHz": 4.64, "highest_NQR_line_MHz": 1.39}, "O3": {"Vzz_1e21_V_per_m2": 7.58, "asymmetry": 0.03, "isotope": "17O", "quadrupole_coupling_size_MHz": 4.69, "highest_NQR_line_MHz": 1.41}, "O4": {"Vzz_1e21_V_per_m2": 8.85, "asymmetry": 0.03, "isotope": "17O", "quadrupole_coupling_size_MHz": 5.48, "highest_NQR_line_MHz": 1.64}, "O5": {"Vzz_1e21_V_per_m2": 8.85, "asymmetry": 0.04, "isotope": "17O", "quadrupole_coupling_size_MHz": 5.48, "highest_NQR_line_MHz": 1.64}, "O6": {"Vzz_1e21_V_per_m2": 8.83, "asymmetry": 0.05, "isotope": "17O", "quadrupole_coupling_size_MHz": 5.46, "highest_NQR_line_MHz": 1.64}, "O7": {"Vzz_1e21_V_per_m2": 7.6, "asymmetry": 0.07, "isotope": "17O", "quadrupole_coupling_size_MHz": 4.7, "highest_NQR_line_MHz": 1.41}, "O8": {"Vzz_1e21_V_per_m2": 7.43, "asymmetry": 0.06, "isotope": "17O", "quadrupole_coupling_size_MHz": 4.6, "highest_NQR_line_MHz": 1.38}, "O9": {"Vzz_1e21_V_per_m2": 7.34, "asymmetry": 0.04, "isotope": "17O", "quadrupole_coupling_size_MHz": 4.54, "highest_NQR_line_MHz": 1.36}}}, "ground_state": {"method": "r²SCAN", "program": "dft", "energy_above_hull_meV_per_atom": 0, "magnetic_order": "antiferromagnetic"}, "notes_on_the_results": {"notes": ["Where the asymmetry is near 1, Vzz's sign and axis say little.", "The remaining notes are on the crystal's structure and ground state.", "Without a U, the gap in r²SCAN of a compound with moments on an open d shell can be several times too narrow.", "The ground state leaves out spin–orbit coupling, which is strong on Ru, and can change or remove the moments, and with them the order and any gap."]}, "run_times": {"this_property": ["r²SCAN single point with electric field gradients (60 atoms, 60 k-points, spin-polarised): 3.0 min on 16 vCPUs (AMD EPYC)."]}}